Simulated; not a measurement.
{"formula": "K3Ho(PO4)2", "space_group": "P2_1/m", "property": "orbital make-up of the electronic states", "method": {"name": "r²SCAN, with Löwdin's projections of the states", "program": "our DFT code", "known_error": "In our tests on 61 crystals, our DFT code and VASP agreed within 0.05 eV on a centre and 1 point on a share nine times in ten, but another choice of orbitals often changes a share by 10 to 60% of itself, and typically moves a centre by 0.1 eV, or by 0.3 for an early metal's d and 0.7 for a metal's p."}, "notes": ["Our DFT code projects the states on free atoms' orbitals, made orthogonal by Löwdin's method, and our own script averages over energy, so counts and shares are approximate.", "A shell's centre is the mean energy of the middle 80% of its filled states, over all its element's atoms, and its marks are the means around their 10% and 90% points. Its count includes its share of the bonds, so a formally empty shell has one too.", "What a shell has below the lowest energy that is counted, as in the 2s bands of N, O and F, is left out, so its count can be short.", "Energies are from the valence-band top, and states are counted down to −12 eV, or −17 for K 3p. A shell may have gaps between its marks, so its centre is a mean and needn't be a level. Weight in a distant band can pull a mark far out, and the centre too.", "The shares of the highest filled and the lowest empty state are means over any states that are degenerate with them. Those within 0.3 eV can differ, since a flatter band nearby can outweigh that state.", "The d shell of Ho is wide enough to take in part of the neighbours' states, so its weight in the filled states can be too high.", "The remaining notes are on the crystal's structure and ground state.", "Ho is calculated as trivalent, with its 4f electrons held in the core, so their moment and levels are left out. Its PAW file is pslibrary's, regenerated with an added f projector that was set by agreement with VASP.", "The gap in r²SCAN is usually too narrow, but the 4f levels that are left out, above all Pr's and Tb's, can really lie inside a wide gap, and make the real one narrower still."], "caution": "Some of these results are doubtful; see the notes after them.", "structure": {"cell": {"a": 7.363, "b": 5.608, "c": 9.327, "beta": 90.79}, "sites": [["K", "2e", 0.0041, 0.25, 0.1909], ["K", "2e", 0.2975, 0.25, 0.9192], ["K", "2e", 0.8652, 0.25, 0.5884], ["Ho", "2e", 0.5066, 0.25, 0.2888], ["P", "2e", 0.316, 0.25, 0.5729], ["P", "2e", 0.728, 0.25, 0.9096], ["O", "2e", 0.2171, 0.25, 0.4253], ["O", "2e", 0.5193, 0.25, 0.5391], ["O", "2e", 0.6697, 0.25, 0.0682], ["O", "2e", 0.9344, 0.25, 0.8971], ["O", "4f", 0.2646, 0.0257, 0.66], ["O", "4f", 0.3505, 0.5256, 0.166]], "relaxed_in": "r²SCAN", "starting_structure": "a calculated one from the Materials Project"}, "values": {"filled_shells": {"K 3p": {"electrons_per_atom": 6.0, "centre_eV": -11.42, "lower_mark_eV": -11.7, "upper_mark_eV": -11.2}, "Ho 5d": {"electrons_per_atom": 1.2, "centre_eV": -3.43, "lower_mark_eV": -6.4, "upper_mark_eV": -0.9}, "P 3p": {"electrons_per_atom": 1.1, "centre_eV": -4.76, "lower_mark_eV": -5.3, "upper_mark_eV": -3.1}, "O 2p": {"electrons_per_atom": 5.1, "centre_eV": -2.41, "lower_mark_eV": -5.5, "upper_mark_eV": -0.4}}, "shares_within_0.3_eV_of_the_valence_band_top_percent": {"O 2p": 98, "the rest": 1}, "shares_within_0.3_eV_of_the_conduction_band_bottom_percent": {"Ho 5d": 30, "O 2p": 3, "P 3p": 2, "the rest": 65}, "shares_of_the_highest_filled_state_percent": {"O 2p": 99, "the rest": 1}, "shares_of_the_lowest_empty_state_percent": {"Ho 5d": 18, "P 3p": 1, "O 2p": 1, "the rest": 79}}, "ground_state": {"method": "r²SCAN", "program": "our DFT code", "energy_above_hull_meV_per_atom": 0, "magnetic_order_without_4f_moments": "none"}, "notes_on_the_results": {"notes": ["The highest energy at which K 3p holds most of the states is −11.13 eV, and the next band begins 3.45 eV above that.", "The rest of the states lies in shells that aren't named, such as most elements' outer s, or in no orbital, as between the atoms. At the conduction-band bottom it is so large that the named shells are a poor description. Most metals' empty p shells aren't projected on, so their neighbours' counts and shares take in part of that weight."]}, "run_times": {"this_property": ["Our DFT code, r²SCAN single point with density of states (28 atoms, 60 k-points, 480-point k-mesh for the density of states): 66 s on 16 vCPUs (AMD EPYC)."]}}